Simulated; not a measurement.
{"series": "AlN with 16 X on cation sites, in a cell of 48 formula units, stress-free", "what_changes": "the element X", "about": "These values are gathered from the members' own records, and the series may have further members that aren't given here. A pair of members is compared in the methods that have both. The methods disagree on it if two put it in opposite orders, each by more than any stated margin, and it's otherwise too close to tell if one is within that margin. Signs are counted likewise. A percentage is null where the mean size is within the margin. Agreement between methods doesn't show that they're right.", "quantities": [{"quantity": "the rock salt phase's energy over the wurtzite phase's, in meV per formula unit"}, {"quantity": "the wurtzite phase's gap, in eV", "methods_and_checks": ["DFT, from structures that the learned potential PET-MAD proposed. Each semilocal functional has its own relaxations, and any other method is a single point on those of r²SCAN+rVV10. The gap counts a defect's level. The nearest checks against measurements follow. The HSE06 gap, against AlScN, AlBN, AlYN and ZnMgO films: 12% off on 13 values (mark 10%); the changes are 39% off; 7 of 8 go the right way. This missed our marks."], "agreement": {"margin": 0.03, "all methods": {"on_each_pair's_order": {"agree": 76, "disagree": 0, "too_close_to_tell": 2}}}}, {"quantity": "the barrier to uniform reversal by the layered hexagonal structure, in meV per formula unit"}, {"quantity": "the barrier on the lowest free path found, in meV per formula unit"}, {"quantity": "the polarisation that reverses by the layered hexagonal structure, in μC/cm²", "methods_and_checks": ["DFT, from structures that the learned potential PET-MAD proposed. Each semilocal functional has its own relaxations, and any other method is a single point on those of r²SCAN+rVV10. The nearest checks against measurements follow, for r²SCAN+rVV10. The polarisation, against the remanent one of AlScN, AlBN, AlYN, AlGdN, GaScN and ZnMgO films: 7% off on 15 values (mark 10%); the changes are 37% off; 6 of 6 go the right way. This met our marks."], "agreement": {"margin": 0.3, "all methods": {"on_each_pair's_order": {"agree": 28, "disagree": 1, "too_close_to_tell": 7}}}}]}